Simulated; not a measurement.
{"formula": "Li3MnV4O12", "space_group": "P1", "property": "electric field gradients and quadrupole couplings", "method": {"name": "r²SCAN+U (U = 1.7 eV on Mn and 1 eV on V)", "program": "dft", "known_error": "In our tests on 74 crystals, none a known magnet or with a U, 83 quadrupole couplings lay typically 10% from the measured ones, but small ones can be far off, and in four salts with nearly degenerate d orbitals Fe's Mössbauer splittings were mostly 1.6 to 3 times too large."}, "notes": ["The gradients are for atoms at rest. Vzz is the tensor's principal value of largest size. A coupling is the size of eQVzz/h, for the isotope's tabulated quadrupole moment Q (Stone, IAEA, INDC(NDS)-0833, 2021). A site's number counts its element's sites in the structure's order.", "The gradients are those of the magnetic state, whose order, uneven filling of the orbitals or slight distortion can give a site a gradient or an asymmetry that the structure's symmetry forbids. Where it makes a site's atoms differ, the largest is given. An NQR line leaves out the hyperfine field of that order, which would split it.", "The remaining notes are on the crystal's structure and ground state.", "In our tests on oxides, the gap in r²SCAN with a U missed measured ones by 0.5 eV on average, and was about as often too wide as too narrow.", "r²SCAN+U can choose the wrong magnetic order, or give one to a crystal that really has none."], "caution": "Some of these results are doubtful; see the notes after them.", "values": {"sites": {"Li1": {"Vzz_1e21_V_per_m2": 0.109, "asymmetry": 0.49, "isotope": "7Li", "quadrupole_coupling_size_MHz": 0.106, "highest_NQR_line_MHz": 0.055}, "Li2": {"Vzz_1e21_V_per_m2": 0.17, "asymmetry": 0.22, "isotope": "7Li", "quadrupole_coupling_size_MHz": 0.164, "highest_NQR_line_MHz": 0.083}, "Li3": {"Vzz_1e21_V_per_m2": 0.151, "asymmetry": 0.81, "isotope": "7Li", "quadrupole_coupling_size_MHz": 0.146, "highest_NQR_line_MHz": 0.081}, "Mn": {"Vzz_1e21_V_per_m2": 3.93, "asymmetry": 0.6, "isotope": "55Mn", "quadrupole_coupling_size_MHz": 31.4, "highest_NQR_line_MHz": 8.87}, "V1": {"Vzz_1e21_V_per_m2": -4.04, "asymmetry": 0.28, "Vzz_axis": "at 21° to its shortest bond (to O)", "isotope": "51V", "quadrupole_coupling_size_MHz": 5.08, "highest_NQR_line_MHz": 1.08}, "V2": {"Vzz_1e21_V_per_m2": 4.36, "asymmetry": 0.85, "Vzz_axis": "at 75° to its shortest bond (to O)", "isotope": "51V", "quadrupole_coupling_size_MHz": 5.48, "highest_NQR_line_MHz": 1.08}, "V3": {"Vzz_1e21_V_per_m2": -3.96, "asymmetry": 0.2, "Vzz_axis": "at 25° to its shortest bond (to O)", "isotope": "51V", "quadrupole_coupling_size_MHz": 4.99, "highest_NQR_line_MHz": 1.06}, "V4": {"Vzz_1e21_V_per_m2": -2.75, "asymmetry": 0.61, "Vzz_axis": "towards a neighbouring O", "isotope": "51V", "quadrupole_coupling_size_MHz": 3.45, "highest_NQR_line_MHz": 0.711}, "O1": {"Vzz_1e21_V_per_m2": -3.18, "asymmetry": 0.75, "isotope": "17O", "quadrupole_coupling_size_MHz": 1.97, "highest_NQR_line_MHz": 0.542}, "O2": {"Vzz_1e21_V_per_m2": -2.41, "asymmetry": 0.04, "isotope": "17O", "quadrupole_coupling_size_MHz": 1.49, "highest_NQR_line_MHz": 0.447}, "O3": {"Vzz_1e21_V_per_m2": 3.35, "asymmetry": 0.15, "isotope": "17O", "quadrupole_coupling_size_MHz": 2.07, "highest_NQR_line_MHz": 0.619}, "O4": {"Vzz_1e21_V_per_m2": 3.71, "asymmetry": 0.74, "isotope": "17O", "quadrupole_coupling_size_MHz": 2.3, "highest_NQR_line_MHz": 0.634}, "O5": {"Vzz_1e21_V_per_m2": -3.24, "asymmetry": 0.86, "isotope": "17O", "quadrupole_coupling_size_MHz": 2.0, "highest_NQR_line_MHz": 0.542}, "O6": {"Vzz_1e21_V_per_m2": -3.34, "asymmetry": 0.63, "isotope": "17O", "quadrupole_coupling_size_MHz": 2.07, "highest_NQR_line_MHz": 0.582}, "O7": {"Vzz_1e21_V_per_m2": -2.97, "asymmetry": 0.82, "isotope": "17O", "quadrupole_coupling_size_MHz": 1.84, "highest_NQR_line_MHz": 0.502}, "O8": {"Vzz_1e21_V_per_m2": -3.16, "asymmetry": 0.72, "isotope": "17O", "quadrupole_coupling_size_MHz": 1.95, "highest_NQR_line_MHz": 0.541}, "O9": {"Vzz_1e21_V_per_m2": 3.57, "asymmetry": 0.77, "isotope": "17O", "quadrupole_coupling_size_MHz": 2.21, "highest_NQR_line_MHz": 0.607}, "O10": {"Vzz_1e21_V_per_m2": 3.78, "asymmetry": 0.63, "isotope": "17O", "quadrupole_coupling_size_MHz": 2.34, "highest_NQR_line_MHz": 0.658}, "O11": {"Vzz_1e21_V_per_m2": 1.64, "asymmetry": 0.46, "isotope": "17O", "quadrupole_coupling_size_MHz": 1.02, "highest_NQR_line_MHz": 0.293}, "O12": {"Vzz_1e21_V_per_m2": -3.94, "asymmetry": 0.51, "isotope": "17O", "quadrupole_coupling_size_MHz": 2.44, "highest_NQR_line_MHz": 0.699}}}, "structure": {"cell": {"a": 5.61, "b": 6.876, "c": 6.822, "alpha": 86.27, "beta": 74.87, "gamma": 74.89}, "sites": [["Li", "1a", 0, 0, 0], ["Li", "1a", 0.0249, 0.6672, 0.327], ["Li", "1a", 0.5284, 0.0974, 0.8804], ["Mn", "1a", 0.5104, 0.7924, 0.2068], ["V", "1a", 0.032, 0.4795, 0.8946], ["V", "1a", 0.4943, 0.2806, 0.3083], ["V", "1a", 0.5302, 0.6658, 0.7159], ["V", "1a", 0.9947, 0.1029, 0.5095], ["O", "1a", 0.1194, 0.9175, 0.3282], ["O", "1a", 0.1423, 0.2559, 0.9834], ["O", "1a", 0.2358, 0.218, 0.5152], ["O", "1a", 0.2771, 0.5607, 0.7123], ["O", "1a", 0.3925, 0.5221, 0.2287], ["O", "1a", 0.4237, 0.8438, 0.8965], ["O", "1a", 0.6097, 0.0752, 0.1443], ["O", "1a", 0.6373, 0.7569, 0.4875], ["O", "1a", 0.7419, 0.2753, 0.4429], ["O", "1a", 0.7775, 0.4786, 0.7857], ["O", "1a", 0.8941, 0.0074, 0.7386], ["O", "1a", 0.9074, 0.6514, 0.0821]], "relaxed_in": "r²SCAN+U (U = 1.7 eV on Mn and 1 eV on V)", "starting_structure": "a calculated one from the Alexandria database"}, "ground_state": {"method": "r²SCAN+U", "program": "dft", "energy_above_hull_meV_per_atom": 50, "magnetic_order": "ferromagnetic"}, "notes_on_the_results": {"notes": ["By Löwdin's projections, V1's d orbitals hold 3.23 electrons, and dxy + dx²−y² − (dxz + dyz)/2 − dz² is −0.20, with z along the axis of Vzz; V2's d orbitals hold 3.24 electrons, and dxy + dx²−y² − (dxz + dyz)/2 − dz² is +0.06, with z along the axis of Vzz; V3's d orbitals hold 3.22 electrons, and dxy + dx²−y² − (dxz + dyz)/2 − dz² is −0.17, with z along the axis of Vzz. These counts move charge from anions to cations, so they compare only between sites with like neighbours, and to about 0.03 electron. A positive imbalance makes Vzz more positive, but uneven p orbitals, which aren't counted, often outweigh it.", "Where the asymmetry is near 1, Vzz's sign and axis say little.", "The remaining notes are on the crystal's structure and ground state.", "The electrons with a U may settle in several states, and this is the lowest that a search found in this cell."]}, "run_times": {"this_property": ["r²SCAN+U single point with electric field gradients (20 atoms, 192 k-points, spin-polarised): 2.9 min on 16 vCPUs (Intel Xeon).", "r²SCAN+U single point (20 atoms, 192 k-points, spin-polarised): 2.5 min on 16 vCPUs (Intel Xeon).", "Together these used 86 vCPU-minutes."]}}